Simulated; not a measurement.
{"formula": "Fe4Ni5Pt3", "space_group": "P-1", "property": "electric field gradients and quadrupole couplings", "method": {"name": "r²SCAN", "program": "our DFT code", "known_error": "These runs use our DFT code's usual PAW data, as the ground state did."}, "notes": ["The gradients are for atoms at rest. Vzz is the tensor's principal value of largest size. A coupling is the size of eQVzz/h, for the isotope's tabulated quadrupole moment Q (Stone, IAEA, INDC(NDS)-0833, 2021). A site's number counts its element's sites in the structure's order.", "Spin–orbit coupling is left out, which can move the gradients at and beside Pt. In our tests it moved some heavy elements' by next to nothing, and Bi's in Bi₂Se₃ by over half.", "The gradients are those of the magnetic state, whose order, uneven filling of the orbitals or slight distortion can give a site a gradient or an asymmetry that the structure's symmetry forbids. Where it makes a site's atoms differ, the largest is given. An NQR line leaves out the hyperfine field of that order, which would split it.", "The remaining notes are on the crystal's structure and ground state.", "r²SCAN puts the magnetic metals Cr, Fe and Co too low in energy beside many of their compounds, so one that has been made can seem unstable, most of all where that element is among its competing phases.", "r²SCAN can give a metal moments that are too large, or that the real one lacks, and can choose the wrong order."], "caution": "Some of these results are doubtful; see the notes after them.", "values": {"sites": {"Fe1": {"Vzz_1e21_V_per_m2": 1.45, "asymmetry": 0.32}, "Fe2": {"Vzz_1e21_V_per_m2": -1.78, "asymmetry": 0.34}, "Ni1": {"Vzz_1e21_V_per_m2": -0.99, "asymmetry": 0.42, "isotope": "61Ni", "quadrupole_coupling_size_MHz": 3.88, "highest_NQR_line_MHz": 2.0}, "Ni2": {"Vzz_1e21_V_per_m2": 0.52, "asymmetry": 0.91, "isotope": "61Ni", "quadrupole_coupling_size_MHz": 2.04, "highest_NQR_line_MHz": 1.15}, "Ni3": {"Vzz_1e21_V_per_m2": -1.11, "asymmetry": 0.81, "isotope": "61Ni", "quadrupole_coupling_size_MHz": 4.35, "highest_NQR_line_MHz": 2.4}, "Pt1": {"Vzz_1e21_V_per_m2": -3.91, "asymmetry": 0.57, "Vzz_axis": "towards a neighbouring Pt"}, "Pt2": {"Vzz_1e21_V_per_m2": -4.19, "asymmetry": 0.95, "Vzz_axis": "at 55° to its shortest bond (to Fe)"}}}, "structure": {"cell": {"a": 4.477, "b": 5.222, "c": 6.369, "alpha": 89.15, "beta": 89.33, "gamma": 90.27}, "sites": [["Fe", "2i", 0.1758, 0.2666, 0.335], ["Fe", "2i", 0.3354, 0.9991, 0.6796], ["Ni", "1a", 0, 0, 0], ["Ni", "2i", 0.338, 0.5055, 0.6659], ["Ni", "2i", 0.4974, 0.2452, 0.0072], ["Pt", "1c", 0, 0.5, 0], ["Pt", "2i", 0.17, 0.7647, 0.3379]], "relaxed_in": "r²SCAN", "starting_structure": "a calculated one from the Alexandria database"}, "ground_state": {"method": "r²SCAN", "program": "our DFT code", "energy_above_hull_meV_per_atom": 81, "magnetic_order": "ferromagnetic"}, "notes_on_the_results": {"notes": ["By Löwdin's projections in our DFT code, Pt1's d orbitals hold 9.05 electrons, and dxy + dx²−y² − (dxz + dyz)/2 − dz² is +0.04, with z along the axis of Vzz; Pt2's d orbitals hold 9.06 electrons, and dxy + dx²−y² − (dxz + dyz)/2 − dz² is +0.01, with z along the axis of Vzz. These counts move charge from anions to cations, so they compare only between sites with like neighbours, and to about 0.03 electron. A positive imbalance makes Vzz more positive, but uneven p orbitals, which aren't counted, often outweigh it.", "The gradient at Pt1 and Pt2 is what is left of large parts that cancel.", "The gradient at Ni1, Ni2 and Ni3 is less sure than the known error says. In our repeats of gradients over 0.3 × 10²¹ V/m² that passed our other checks, our DFT code's and VASP's sizes differed by over a quarter at 17 of 48 sites of Ni, against 4% of the sites of most other elements.", "At Fe1, Fe2, Ni1, Ni2 and Ni3, a coarser mesh of k-points may change the gradient by up to a quarter, or by 0.04 × 10²¹ V/m² where it is small.", "We haven't compared a gradient at Pt1 and Pt2 with measurement, so the known error doesn't cover it.", "Where the asymmetry is near 1, Vzz's sign and axis say little."]}, "run_times": {"this_property": ["Our DFT code, r²SCAN single point with electric field gradients (12 atoms, 1,176 k-points, spin-polarised): 5.7 min on 16 vCPUs (Intel Xeon).", "Our DFT code, r²SCAN single point with electric field gradients on a coarser k-mesh as a check (12 atoms, 576 k-points, spin-polarised): 3.1 min on 16 vCPUs (Intel Xeon).", "Our DFT code, r²SCAN single point (12 atoms, 576 k-points, spin-polarised): 2.7 min on 16 vCPUs (Intel Xeon).", "Together these used 3.1 vCPU-hours."]}}